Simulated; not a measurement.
{"material": "YTe on 6H-SiC(0001)", "family": "contacts to silicon carbide", "design": {"semiconductor": "6H-SiC", "face": "(0001)", "contact": "YTe"}, "name": "YTe on 6H-SiC(0001)", "semiconductor": "6H-SiC", "semiconductor_face": "(0001)", "contact": "YTe", "contact_structure": "relaxed from COD 9008769", "contact_space_group": "Fm-3m", "spin": "none, so any magnetic order is left out", "terminating_element": null, "segregated_element": null, "method": "Periodic cells of alternating semiconductor and contact, each with two interfaces and its own orientation of the contact, which takes the strain. The learned potential PET-MAD chose each cell's endings and arrangement. Our DFT code then relaxed all but the semiconductor's middle in r²SCAN (PAW, 480 eV). A barrier joins r²SCAN's Fermi level to the bulk's HSE06 band edges through the electrostatic potential in that middle, with spin–orbit coupling in the valence edge. It is the named face's, and the interface energy is the mean of that face's and the opposite one's. The interface energy is against the bulk semiconductor and the strained contact, whose strain energy is the learned potential's, at the chemical potentials given, which are in the middle of any range that is left free, and against the pure element for any added atoms. That with no reservoir has each cell at the potentials that favour it least, of those that the two crystals allow. A relaxation has settled once its forces are under 0.12 eV/Å and the next step promises under 0.03 eV, or once they are under 0.35 eV/Å and two steps have gained under 0.03 eV.", "check_against_measurements": {"summary": "This method failed its comparison with measurements on such contacts. Against 8 published barriers of cleanly laid or reacted contacts on bare 6H-SiC, it was 0.39 eV off (root mean square), and 0.18 eV too high on average. Seven more, on oxygen-covered 3C-SiC, were 0.71 eV too low. Over all 15, the difference between two contacts was 0.51 eV off, which is worse than the 0.41 eV of predicting none, and had the right sign in only 12 of 23 pairs that differ by 0.2 eV or more. Most compounds, and interface energies, are unchecked. The calculated gaps are 0.11 to 0.14 eV under the measured ones in Hara's thesis (Kyoto University). So these values are this method's, and aren't known to be a real contact's.", "properties": {}}, "notes": ["on this polar face the barrier is rough, as the potential's slope in the semiconductor's middle is followed in a straight line to the face", "every interface is clean and at 0 K; the search lets the outer 3 to 4 Å of each crystal mix, which for a reactive metal can take up most or all of the contact, as that may be only 11 Å thick", "the search is short and can miss the lowest arrangement, and the barriers have no image lowering or band bending", "the k-mesh is shifted to leave out the zone's centre, so states at a band's very edge aren't sampled; a negative barrier means that the Fermi level lies in the band, and its size is rough", "VASP supplied the band edges' small steps from the k-mesh to the true extrema, and the spin–orbit shift", "the search could add or remove outer atoms, so the element that meets the contact needn't be the one that usually ends this face"], "electron_barrier_eV": 0.43, "hole_barrier_eV": 2.48, "hse06_band_gap_eV": 2.91, "interface_energy_J_per_m2": 1.47, "interface_energy_with_no_reservoir_J_per_m2": 1.7, "values_are": "means over the cells", "cells_without_a_result": 0, "barrier_standard_error_eV": 0.19, "barrier_standard_error_is": "from the 0.27 eV by which such a contact's cells usually scatter", "chemical_potentials_against_the_elements_eV": {"Si": -0.36, "C": -0.36, "Y": -1.54, "Te": -1.54}, "cells": [{"contact_face": "(111)", "contact_strains_percent": [5.9, 5.9], "area_angstrom2": 73.8, "formula": "C81Si82Te16Y16", "electron_barrier_eV": 0.31, "hole_barrier_eV": 2.6, "interface_energy_J_per_m2": 1.43, "rough_electron_barrier_at_the_opposite_face_eV": 1.93, "k_mesh": [4, 4, 1], "largest_force_eV_per_angstrom": 0.138, "relaxation_settled": true, "thickest_mixed_layer_angstrom": 0.0, "contact_atoms": 32, "contact_atoms_over_3.6_angstrom_from_the_semiconductors": 21, "structure_from_the_learned_potential": {"lattice_angstrom": [[9.23, 0.0, 0.0], [-4.615, 7.993, 0.0], [2.008, 1.933, 37.021]], "species": ["Te", "Te", "Te", "Te", "Y", "Y", "Y", "Y", "C", "C", "C", "C", "C", "C", "C", "C", "C", "Si", "Si", "Si", "Si", "Si", "Si", "Si", "Si", "Si", "C", "C", "C", "C", "C", "C", "C", "C", "C", "Si", "Si", "Si", "Si", "Si", "Si", "Si", "Si", "Si", "C", "C", "C", "C", "C", "C", "C", "C", "C", "Si", "Si", "Si", "Si", "Si", "Si", "Si", "Si", "Si", "C", "C", "C", "C", "C", "C", "C", "C", "C", "Si", "Si", "Si", "Si", "Si", "Si", "Si", "Si", "Si", "C", "C", "C", "C", "C", "C", "C", "C", "C", "Si", "Si", "Si", "Si", "Si", "Si", "Si", "Si", "Si", "C", "C", "C", "C", "C", "C", "C", "C", "C", "Si", "Si", "Si", "Si", "Si", "Si", "Si", "Si", "Si", "C", "C", "C", "C", "C", "C", "C", "C", "C", "Si", "Si", "Si", "Si", "Si", "Si", "Si", "Si", "Si", "C", "C", "C", "C", "C", "C", "C", "C", "C", "Si", "Si", "Si", "Si", "Si", "Si", "Si", "Si", "Si", "C", "C", "C", "C", "C", "C", "C", "C", "C", "Si", "Si", "Si", "Si", "Si", "Si", "Si", "Si", "Si", "Si", "Y", "Te", "Te", "Te", "Te", "Y", "Y", "Y", "Te", "Te", "Te", "Te", "Y", "Y", "Y", "Y", "Te", "Te", "Te", "Te", "Y", "Y", "Y", "Y"], "cartesian_positions_angstrom": [[2.229, 3.063, -14.21], [6.986, 3.051, -14.21], [4.613, 7.21, -14.183], [0.002, 7.1, -13.883], [-0.003, 1.795, -12.155], [4.608, 2.349, -12.145], [-2.805, 5.483, -12.144], [2.8, 5.484, -12.145], [3.1, 3.565, -10.491], [6.127, 3.566, -10.49], [4.614, 6.188, -10.493], [1.476, 0.923, -10.382], [7.751, 0.922, -10.381], [-0.001, 3.485, -10.379], [4.613, 0.915, -10.377], [-1.564, 6.202, -10.379], [1.561, 6.202, -10.379], [-0.002, 7.104, -9.884], [6.2, 1.77, -9.792], [-1.512, 4.401, -9.79], [3.026, 1.77, -9.79], [1.509, 4.401, -9.79], [3.096, 7.149, -9.792], [-3.098, 7.15, -9.792], [4.613, 4.441, -9.773], [-0.002, 1.774, -9.563], [-0.001, 7.104, -7.914], [6.159, 1.787, -7.88], [3.068, 1.786, -7.879], [-1.546, 4.429, -7.879], [1.543, 4.428, -7.879], [-3.091, 7.105, -7.88], [3.088, 7.105, -7.88], [4.613, 4.44, -7.878], [-0.002, 1.776, -7.738], [1.53, 7.989, -7.267], [-0.002, 5.336, -7.266], [-1.532, 7.988, -7.267], [4.613, 2.66, -7.255], [3.073, 5.33, -7.255], [-3.076, 5.33, -7.255], [7.673, 2.674, -7.204], [1.554, 2.673, -7.203], [4.614, 7.973, -7.204], [-0.001, -0.008, -5.321], [7.684, 2.668, -5.322], [6.152, 5.329, -5.351], [-1.54, 7.993, -5.358], [1.544, 2.668, -5.321], [-0.001, 5.328, -5.357], [1.537, 7.993, -5.357], [4.614, 2.664, -5.351], [3.075, 5.328, -5.351], [3.071, 7.102, -4.722], [6.148, 1.773, -4.722], [4.614, 4.44, -4.728], [-3.073, 7.102, -4.722], [-0.001, 1.776, -4.716], [-1.539, 4.446, -4.722], [-0.001, 7.105, -4.733], [3.08, 1.773, -4.722], [1.537, 4.446, -4.722], [3.077, 7.105, -2.831], [6.153, 1.776, -2.831], [4.615, 4.441, -2.831], [-3.077, 7.105, -2.831], [0.0, 1.776, -2.831], [-1.538, 4.441, -2.831], [0.0, 7.105, -2.831], [3.077, 1.776, -2.831], [1.538, 4.441, -2.831], [1.538, 6.217, -2.204], [4.615, 0.888, -2.204], [3.077, 3.553, -2.204], [4.615, 6.217, -2.204], [7.692, 0.888, -2.204], [6.153, 3.553, -2.204], [-1.538, 6.217, -2.204], [1.538, 0.888, -2.204], [0.0, 3.553, -2.204], [1.538, 6.217, -0.317], [4.615, 0.888, -0.317], [3.077, 3.553, -0.317], [4.615, 6.217, -0.317], [7.692, 0.888, -0.317], [6.153, 3.553, -0.317], [-1.538, 6.217, -0.317], [1.538, 0.888, -0.317], [0.0, 3.553, -0.317], [0.0, 0.0, 0.314], [7.692, 2.664, 0.314], [6.153, 5.329, 0.314], [-1.538, 7.993, 0.314], [1.538, 2.664, 0.314], [0.0, 5.329, 0.314], [1.538, 7.993, 0.314], [4.615, 2.664, 0.314], [3.077, 5.329, 0.314], [0.0, 0.0, 2.206], [7.692, 2.664, 2.206], [6.153, 5.329, 2.206], [-1.538, 7.993, 2.206], [1.538, 2.664, 2.206], [0.0, 5.329, 2.206], [1.538, 7.993, 2.206], [4.615, 2.664, 2.206], [3.077, 5.329, 2.206], [1.538, 6.217, 2.831], [4.615, 0.888, 2.831], [3.077, 3.553, 2.831], [4.615, 6.217, 2.831], [7.692, 0.888, 2.831], [6.153, 3.553, 2.831], [-1.538, 6.217, 2.831], [1.538, 0.888, 2.831], [0.0, 3.553, 2.831], [1.537, 6.217, 4.722], [4.612, 0.894, 4.729], [3.079, 3.548, 4.729], [4.619, 6.216, 4.728], [7.692, 0.893, 4.728], [6.154, 3.556, 4.718], [-1.543, 6.217, 4.724], [1.539, 0.89, 4.737], [-0.003, 3.55, 4.725], [3.08, 7.107, 5.334], [6.151, 1.786, 5.338], [4.62, 4.436, 5.34], [-3.076, 7.108, 5.357], [0.001, 1.777, 5.357], [-1.541, 4.44, 5.338], [-0.006, 7.108, 5.332], [3.075, 1.775, 5.366], [1.538, 4.435, 5.334], [-0.005, 7.112, 7.221], [1.542, 4.433, 7.224], [3.08, 7.107, 7.223], [-1.543, 4.441, 7.238], [6.149, 1.796, 7.24], [4.626, 4.43, 7.243], [-3.077, 7.109, 7.269], [0.001, 1.779, 7.269], [3.071, 1.774, 7.292], [6.151, 0.011, 7.802], [0.008, 5.333, 7.812], [3.082, 5.323, 7.813], [-3.077, 5.334, 7.867], [-1.534, 2.667, 7.867], [4.61, 2.664, 7.883], [4.61, 7.994, 7.887], [-1.534, 7.978, 7.904], [1.528, 2.676, 7.907], [6.146, 0.032, 9.669], [3.091, 5.309, 9.687], [0.01, 5.332, 9.689], [6.151, 5.327, 9.798], [-1.54, 2.676, 9.801], [4.593, 7.986, 9.792], [-1.523, 7.96, 9.841], [1.521, 2.689, 9.844], [4.598, 2.659, 9.877], [-1.509, 4.468, 10.283], [3.005, 7.069, 10.301], [6.166, 1.761, 10.34], [4.603, 4.465, 10.361], [3.032, 1.745, 10.397], [0.088, 7.074, 10.398], [1.548, 4.525, 10.418], [-3.098, 7.096, 10.507], [-0.019, 1.771, 10.51], [1.636, 6.317, 12.201], [4.552, 7.955, 12.761], [-1.114, 4.761, 12.844], [6.427, 1.43, 12.924], [4.447, 4.827, 12.958], [2.61, 1.461, 12.945], [1.647, 4.127, 14.01], [-0.157, 7.384, 14.175], [6.466, 3.663, 14.978], [-0.231, 2.327, 16.117], [-2.58, 6.443, 16.252], [4.208, 2.215, 16.3], [2.008, 6.354, 16.223], [4.265, 4.892, 17.919], [6.642, 1.121, 18.013], [-0.256, 4.927, 17.882], [1.936, 1.128, 18.031], [6.623, 3.79, 19.592], [4.328, 7.602, 19.511], [2.002, 3.72, 19.714], [-0.35, 7.648, 19.504], [1.98, 6.621, 21.164], [4.518, 2.215, 21.16], [-2.605, 6.434, 21.281], [-0.499, 2.199, 21.13]]}, "structure_relaxed_in_r2scan": {"lattice_angstrom": [[9.23, 0.0, 0.0], [-4.615, 7.993, 0.0], [2.048, 1.883, 37.057]], "species": ["Te", "Te", "Te", "Te", "Y", "Y", "Y", "Y", "C", "C", "C", "C", "C", "C", "C", "C", "C", "Si", "Si", "Si", "Si", "Si", "Si", "Si", "Si", "Si", "C", "C", "C", "C", "C", "C", "C", "C", "C", "Si", "Si", "Si", "Si", "Si", "Si", "Si", "Si", "Si", "C", "C", "C", "C", "C", "C", "C", "C", "C", "Si", "Si", "Si", "Si", "Si", "Si", "Si", "Si", "Si", "C", "C", "C", "C", "C", "C", "C", "C", "C", "Si", "Si", "Si", "Si", "Si", "Si", "Si", "Si", "Si", "C", "C", "C", "C", "C", "C", "C", "C", "C", "Si", "Si", "Si", "Si", "Si", "Si", "Si", "Si", "Si", "C", "C", "C", "C", "C", "C", "C", "C", "C", "Si", "Si", "Si", "Si", "Si", "Si", "Si", "Si", "Si", "C", "C", "C", "C", "C", "C", "C", "C", "C", "Si", "Si", "Si", "Si", "Si", "Si", "Si", "Si", "Si", "C", "C", "C", "C", "C", "C", "C", "C", "C", "Si", "Si", "Si", "Si", "Si", "Si", "Si", "Si", "Si", "C", "C", "C", "C", "C", "C", "C", "C", "C", "Si", "Si", "Si", "Si", "Si", "Si", "Si", "Si", "Si", "Si", "Y", "Te", "Te", "Te", "Te", "Y", "Y", "Y", "Te", "Te", "Te", "Te", "Y", "Y", "Y", "Y", "Te", "Te", "Te", "Te", "Y", "Y", "Y", "Y"], "cartesian_positions_angstrom": [[2.272, 3.086, -14.225], [6.954, 3.085, -14.233], [4.627, 7.138, -14.252], [-0.007, 7.086, -13.996], [-0.005, 1.773, -12.189], [4.619, 2.35, -12.079], [-2.8, 5.485, -12.084], [2.808, 5.488, -12.079], [3.102, 3.567, -10.486], [6.13, 3.567, -10.486], [4.616, 6.19, -10.487], [1.481, 0.92, -10.39], [7.749, 0.919, -10.39], [0.001, 3.486, -10.391], [4.616, 0.907, -10.37], [-1.554, 6.207, -10.371], [1.556, 6.208, -10.37], [0.001, 7.105, -9.867], [6.212, 1.766, -9.787], [-1.5, 4.395, -9.788], [3.019, 1.767, -9.789], [1.502, 4.396, -9.789], [3.098, 7.159, -9.787], [-3.097, 7.16, -9.789], [4.616, 4.441, -9.766], [0.001, 1.776, -9.592], [0.001, 7.104, -7.912], [6.162, 1.788, -7.878], [3.068, 1.788, -7.879], [-1.544, 4.429, -7.879], [1.545, 4.429, -7.879], [-3.089, 7.107, -7.878], [3.09, 7.107, -7.878], [4.616, 4.44, -7.875], [0.0, 1.776, -7.76], [1.531, 7.99, -7.269], [-0.0, 5.336, -7.269], [-1.53, 7.99, -7.27], [4.615, 2.661, -7.257], [3.075, 5.331, -7.257], [-3.074, 5.331, -7.258], [7.679, 2.673, -7.211], [1.552, 2.673, -7.211], [4.615, 7.977, -7.21], [-0.0, -0.006, -5.323], [7.686, 2.668, -5.324], [6.154, 5.33, -5.351], [-1.539, 7.994, -5.357], [1.544, 2.668, -5.324], [-0.0, 5.33, -5.356], [1.539, 7.994, -5.356], [4.614, 2.664, -5.351], [3.076, 5.329, -5.351], [3.072, 7.103, -4.724], [6.149, 1.774, -4.724], [4.615, 4.441, -4.73], [-3.073, 7.104, -4.724], [0.0, 1.777, -4.719], [-1.538, 4.446, -4.724], [0.0, 7.106, -4.734], [3.081, 1.774, -4.724], [1.538, 4.446, -4.724], [3.077, 7.105, -2.831], [6.153, 1.776, -2.831], [4.615, 4.441, -2.831], [-3.077, 7.105, -2.831], [0.0, 1.776, -2.831], [-1.538, 4.441, -2.831], [0.0, 7.105, -2.831], [3.077, 1.776, -2.831], [1.538, 4.441, -2.831], [1.538, 6.217, -2.204], [4.615, 0.888, -2.204], [3.077, 3.553, -2.204], [4.615, 6.217, -2.204], [7.692, 0.888, -2.204], [6.153, 3.553, -2.204], [-1.538, 6.217, -2.204], [1.538, 0.888, -2.204], [0.0, 3.553, -2.204], [1.538, 6.217, -0.317], [4.615, 0.888, -0.317], [3.077, 3.553, -0.317], [4.615, 6.217, -0.317], [7.692, 0.888, -0.317], [6.153, 3.553, -0.317], [-1.538, 6.217, -0.317], [1.538, 0.888, -0.317], [0.0, 3.553, -0.317], [0.0, 0.0, 0.314], [7.692, 2.664, 0.314], [6.153, 5.329, 0.314], [-1.538, 7.993, 0.314], [1.538, 2.664, 0.314], [0.0, 5.329, 0.314], [1.538, 7.993, 0.314], [4.615, 2.664, 0.314], [3.077, 5.329, 0.314], [0.0, 0.0, 2.206], [7.692, 2.664, 2.206], [6.153, 5.329, 2.206], [-1.538, 7.993, 2.206], [1.538, 2.664, 2.206], [0.0, 5.329, 2.206], [1.538, 7.993, 2.206], [4.615, 2.664, 2.206], [3.077, 5.329, 2.206], [1.538, 6.217, 2.831], [4.615, 0.888, 2.831], [3.077, 3.553, 2.831], [4.615, 6.217, 2.831], [7.692, 0.888, 2.831], [6.153, 3.553, 2.831], [-1.538, 6.217, 2.831], [1.538, 0.888, 2.831], [0.0, 3.553, 2.831], [1.538, 6.219, 4.721], [4.614, 0.894, 4.73], [3.079, 3.547, 4.73], [4.618, 6.216, 4.728], [7.69, 0.891, 4.729], [6.155, 3.556, 4.718], [-1.541, 6.218, 4.725], [1.539, 0.891, 4.738], [-0.0, 3.551, 4.726], [3.078, 7.105, 5.337], [6.153, 1.788, 5.341], [4.62, 4.437, 5.342], [-3.076, 7.107, 5.356], [-0.001, 1.778, 5.357], [-1.541, 4.44, 5.341], [-0.005, 7.108, 5.336], [3.076, 1.775, 5.367], [1.539, 4.438, 5.337], [-0.005, 7.111, 7.224], [1.542, 4.433, 7.226], [3.074, 7.105, 7.219], [-1.542, 4.442, 7.238], [6.157, 1.796, 7.241], [4.626, 4.435, 7.243], [-3.074, 7.108, 7.261], [0.003, 1.778, 7.263], [3.073, 1.778, 7.289], [6.151, 0.012, 7.816], [0.007, 5.332, 7.819], [3.08, 5.325, 7.825], [-3.074, 5.339, 7.88], [-1.526, 2.669, 7.882], [4.617, 2.667, 7.884], [4.605, 7.988, 7.878], [-1.535, 7.982, 7.904], [1.527, 2.676, 7.91], [6.156, 0.033, 9.68], [3.096, 5.317, 9.696], [0.012, 5.337, 9.691], [6.16, 5.345, 9.81], [-1.52, 2.674, 9.817], [4.591, 7.981, 9.765], [-1.526, 7.97, 9.835], [1.528, 2.683, 9.842], [4.614, 2.669, 9.87], [-1.506, 4.47, 10.294], [3.028, 7.082, 10.328], [6.182, 1.762, 10.343], [4.612, 4.479, 10.361], [3.049, 1.755, 10.375], [0.074, 7.089, 10.383], [1.551, 4.508, 10.404], [-3.112, 7.13, 10.549], [0.003, 1.735, 10.553], [1.632, 6.329, 12.186], [4.692, 8.019, 12.92], [-1.078, 4.828, 12.844], [6.503, 1.377, 12.921], [4.44, 4.905, 12.954], [2.673, 1.511, 12.917], [1.641, 4.16, 14.026], [-0.122, 7.415, 14.218], [6.511, 3.668, 14.989], [-0.177, 2.276, 16.031], [-2.646, 6.508, 16.119], [4.237, 2.245, 16.292], [2.021, 6.33, 16.212], [4.412, 5.006, 17.903], [6.72, 1.067, 17.932], [-0.366, 4.95, 17.782], [1.941, 1.003, 17.952], [6.663, 3.684, 19.518], [4.338, 7.632, 19.523], [2.019, 3.693, 19.587], [-0.28, 7.651, 19.47], [2.038, 6.475, 21.125], [4.522, 2.27, 21.168], [-2.586, 6.303, 21.1], [-0.423, 2.244, 21.133]]}}, {"contact_face": "(111)", "contact_strains_percent": [-6.6, -6.6], "area_angstrom2": 57.4, "formula": "C63Si63Te12Y14", "electron_barrier_eV": 0.56, "hole_barrier_eV": 2.35, "interface_energy_J_per_m2": 1.51, "rough_electron_barrier_at_the_opposite_face_eV": 2.32, "k_mesh": [4, 4, 1], "largest_force_eV_per_angstrom": 0.08, "relaxation_settled": true, "thickest_mixed_layer_angstrom": 0.0, "contact_atoms": 26, "contact_atoms_over_3.6_angstrom_from_the_semiconductors": 20, "structure_from_the_learned_potential": {"lattice_angstrom": [[-1.538, 7.993, 0.0], [-6.153, -5.329, 0.0], [-3.1, -0.005, 36.85]], "species": ["Te", "Te", "Te", "Te", "Y", "Y", "Y", "C", "C", "C", "C", "C", "C", "C", "Si", "Si", "Si", "Si", "Si", "Si", "Si", "C", "C", "C", "C", "C", "C", "C", "Si", "Si", "Si", "Si", "Si", "Si", "Si", "C", "C", "C", "C", "C", "C", "C", "Si", "Si", "Si", "Si", "Si", "Si", "Si", "C", "C", "C", "C", "C", "C", "C", "Si", "Si", "Si", "Si", "Si", "Si", "Si", "C", "C", "C", "C", "C", "C", "C", "Si", "Si", "Si", "Si", "Si", "Si", "Si", "C", "C", "C", "C", "C", "C", "C", "Si", "Si", "Si", "Si", "Si", "Si", "Si", "C", "C", "C", "C", "C", "C", "C", "Si", "Si", "Si", "Si", "Si", "Si", "Si", "C", "C", "C", "C", "C", "C", "C", "Si", "Si", "Si", "Si", "Si", "Si", "Si", "C", "C", "C", "C", "C", "C", "C", "Si", "Si", "Si", "Si", "Si", "Si", "Si", "Y", "Y", "Y", "Te", "Te", "Te", "Te", "Y", "Y", "Y", "Y", "Te", "Te", "Te", "Te", "Y", "Y", "Y", "Y"], "cartesian_positions_angstrom": [[-4.603, 0.899, -14.426], [-1.643, 3.48, -14.327], [-0.614, -0.494, -14.306], [-3.838, -2.952, -14.314], [-4.565, 3.069, -12.091], [-2.75, -0.249, -12.096], [-6.528, -0.152, -12.094], [-4.617, 0.888, -10.563], [-1.551, 0.838, -10.409], [-6.107, 3.567, -10.41], [-6.192, -1.743, -10.41], [-1.527, 6.184, -10.35], [-3.056, -1.749, -10.348], [-3.113, 3.557, -10.347], [-6.156, -3.553, -9.936], [-3.047, 1.768, -9.791], [-6.164, 1.807, -9.79], [-4.64, -0.912, -9.791], [-1.48, -0.913, -9.707], [-1.59, 4.4, -9.708], [-4.626, 4.504, -9.706], [-6.156, -3.553, -7.927], [-3.088, 1.762, -7.882], [-4.624, -0.874, -7.882], [-6.138, 1.774, -7.882], [-1.531, -0.892, -7.827], [-4.619, 4.45, -7.826], [-1.548, 4.434, -7.827], [-6.141, -5.311, -7.253], [-1.531, 2.642, -7.253], [-4.64, -2.662, -7.253], [-6.157, 0.003, -7.241], [-3.081, -0.005, -7.241], [-4.611, 2.663, -7.241], [-3.078, 5.328, -7.204], [-4.623, -2.662, -5.348], [-6.155, 0.003, -5.343], [-3.081, -0.002, -5.343], [-4.614, 2.662, -5.343], [0.005, 0.004, -5.348], [-1.54, 2.657, -5.348], [-3.078, 5.329, -5.323], [-6.154, -3.552, -4.724], [-1.537, 4.437, -4.724], [-4.618, -0.888, -4.724], [-6.154, 1.778, -4.724], [-1.537, -0.884, -4.724], [-3.077, 1.774, -4.724], [-4.62, 4.441, -4.724], [-6.153, -3.553, -2.831], [-1.538, 4.441, -2.831], [-4.615, -0.888, -2.831], [-6.153, 1.776, -2.831], [-1.538, -0.888, -2.831], [-3.077, 1.776, -2.831], [-4.615, 4.441, -2.831], [-1.538, 0.888, -2.204], [-3.077, 3.553, -2.204], [-6.153, -1.776, -2.204], [-1.538, 6.217, -2.204], [-3.077, -1.776, -2.204], [-4.615, 0.888, -2.204], [-6.153, 3.553, -2.204], [-1.538, 0.888, -0.317], [-3.077, 3.553, -0.317], [-6.153, -1.776, -0.317], [-1.538, 6.217, -0.317], [-3.077, -1.776, -0.317], [-4.615, 0.888, -0.317], [-6.153, 3.553, -0.317], [-4.615, -2.664, 0.314], [-6.153, 0.0, 0.314], [-3.077, 0.0, 0.314], [-4.615, 2.664, 0.314], [0.0, 0.0, 0.314], [-1.538, 2.664, 0.314], [-3.077, 5.329, 0.314], [-4.615, -2.664, 2.206], [-6.153, 0.0, 2.206], [-3.077, 0.0, 2.206], [-4.615, 2.664, 2.206], [0.0, 0.0, 2.206], [-1.538, 2.664, 2.206], [-3.077, 5.329, 2.206], [-1.538, 0.888, 2.831], [-3.077, 3.553, 2.831], [-6.153, -1.776, 2.831], [-1.538, 6.217, 2.831], [-3.077, -1.776, 2.831], [-4.615, 0.888, 2.831], [-6.153, 3.553, 2.831], [-1.54, 0.885, 4.725], [-3.073, 3.555, 4.725], [-6.157, -1.776, 4.726], [-1.539, 6.218, 4.724], [-3.076, -1.771, 4.726], [-4.618, 0.893, 4.725], [-6.15, 3.551, 4.726], [-6.154, -3.558, 5.339], [-1.539, 4.448, 5.35], [-4.621, -0.884, 5.339], [-6.159, 1.774, 5.351], [-1.534, -0.89, 5.35], [-3.077, 1.777, 5.338], [-4.61, 4.445, 5.339], [-4.608, 4.444, 7.231], [-6.153, -3.559, 7.231], [-4.62, -0.884, 7.231], [-6.163, 1.764, 7.258], [-1.522, -0.89, 7.257], [-1.543, 4.457, 7.258], [-3.076, 1.776, 7.254], [-1.516, 2.683, 7.821], [-3.071, -0.028, 7.822], [-4.641, 2.675, 7.822], [-4.614, -2.664, 7.836], [-6.15, -0.013, 7.904], [-7.681, 2.673, 7.904], [-3.089, 5.335, 7.904], [-4.617, -2.664, 9.69], [-1.539, 2.69, 9.749], [-3.055, -0.014, 9.751], [-4.638, 2.654, 9.752], [-7.654, 2.692, 9.828], [-3.122, 5.349, 9.828], [-6.151, -0.048, 9.83], [-3.077, 1.776, 9.948], [-6.132, -3.462, 10.438], [-4.707, 4.417, 10.441], [-4.548, -0.954, 10.441], [-1.605, 4.442, 10.471], [-6.123, 1.72, 10.472], [-1.505, -0.833, 10.474], [-6.12, -0.641, 12.808], [-7.15, 3.022, 12.811], [-3.675, 5.629, 12.82], [-4.632, -2.658, 14.638], [-2.262, 3.853, 14.78], [-1.702, 0.043, 14.774], [-5.29, 1.455, 14.787], [-1.555, 6.227, 16.557], [-4.633, 3.663, 16.718], [-0.695, 2.182, 16.729], [-3.927, -0.499, 16.722], [-6.896, 3.045, 18.662], [-3.806, 5.839, 18.661], [-6.237, -0.87, 18.652], [-3.092, 1.784, 18.547], [-2.417, 3.928, 20.58], [-5.276, 1.273, 20.587], [-1.558, 0.137, 20.579], [-4.622, -2.65, 20.572]]}, "structure_relaxed_in_r2scan": {"lattice_angstrom": [[-1.538, 7.993, 0.0], [-6.153, -5.329, 0.0], [-3.077, 0.031, 36.854]], "species": ["Te", "Te", "Te", "Te", "Y", "Y", "Y", "C", "C", "C", "C", "C", "C", "C", "Si", "Si", "Si", "Si", "Si", "Si", "Si", "C", "C", "C", "C", "C", "C", "C", "Si", "Si", "Si", "Si", "Si", "Si", "Si", "C", "C", "C", "C", "C", "C", "C", "Si", "Si", "Si", "Si", "Si", "Si", "Si", "C", "C", "C", "C", "C", "C", "C", "Si", "Si", "Si", "Si", "Si", "Si", "Si", "C", "C", "C", "C", "C", "C", "C", "Si", "Si", "Si", "Si", "Si", "Si", "Si", "C", "C", "C", "C", "C", "C", "C", "Si", "Si", "Si", "Si", "Si", "Si", "Si", "C", "C", "C", "C", "C", "C", "C", "Si", "Si", "Si", "Si", "Si", "Si", "Si", "C", "C", "C", "C", "C", "C", "C", "Si", "Si", "Si", "Si", "Si", "Si", "Si", "C", "C", "C", "C", "C", "C", "C", "Si", "Si", "Si", "Si", "Si", "Si", "Si", "Y", "Y", "Y", "Te", "Te", "Te", "Te", "Y", "Y", "Y", "Y", "Te", "Te", "Te", "Te", "Y", "Y", "Y", "Y"], "cartesian_positions_angstrom": [[-4.611, 0.896, -14.457], [-1.625, 3.499, -14.378], [-0.661, -0.47, -14.361], [-3.849, -2.986, -14.363], [-4.583, 3.036, -12.051], [-2.774, -0.211, -12.052], [-6.491, -0.155, -12.056], [-4.615, 0.889, -10.583], [-1.545, 0.848, -10.402], [-6.114, 3.568, -10.403], [-6.185, -1.748, -10.405], [-1.532, 6.19, -10.36], [-3.056, -1.756, -10.359], [-3.104, 3.561, -10.359], [-6.153, -3.552, -9.918], [-3.038, 1.78, -9.783], [-6.175, 1.808, -9.784], [-4.632, -0.921, -9.784], [-1.481, -0.915, -9.71], [-1.59, 4.405, -9.711], [-4.62, 4.505, -9.71], [-6.153, -3.552, -7.925], [-3.089, 1.765, -7.879], [-4.618, -0.871, -7.88], [-6.137, 1.772, -7.88], [-1.529, -0.892, -7.832], [-4.615, 4.451, -7.832], [-1.546, 4.435, -7.832], [-6.142, -5.311, -7.258], [-1.528, 2.646, -7.258], [-4.635, -2.663, -7.259], [-6.155, 0.002, -7.244], [-3.077, -0.002, -7.244], [-4.612, 2.665, -7.243], [-3.076, 5.329, -7.212], [-4.621, -2.659, -5.349], [-6.153, 0.002, -5.341], [-3.078, -0.001, -5.342], [-4.613, 2.664, -5.341], [0.008, 0.003, -5.348], [-1.539, 2.657, -5.348], [-3.076, 5.329, -5.324], [-6.153, -3.552, -4.728], [-1.537, 4.436, -4.727], [-4.616, -0.887, -4.727], [-6.152, 1.778, -4.727], [-1.534, -0.885, -4.727], [-3.076, 1.775, -4.727], [-4.619, 4.442, -4.727], [-6.153, -3.553, -2.831], [-1.538, 4.441, -2.831], [-4.615, -0.888, -2.831], [-6.153, 1.776, -2.831], [-1.538, -0.888, -2.831], [-3.077, 1.776, -2.831], [-4.615, 4.441, -2.831], [-1.538, 0.888, -2.204], [-3.077, 3.553, -2.204], [-6.153, -1.776, -2.204], [-1.538, 6.217, -2.204], [-3.077, -1.776, -2.204], [-4.615, 0.888, -2.204], [-6.153, 3.553, -2.204], [-1.538, 0.888, -0.317], [-3.077, 3.553, -0.317], [-6.153, -1.776, -0.317], [-1.538, 6.217, -0.317], [-3.077, -1.776, -0.317], [-4.615, 0.888, -0.317], [-6.153, 3.553, -0.317], [-4.615, -2.664, 0.314], [-6.153, 0.0, 0.314], [-3.077, 0.0, 0.314], [-4.615, 2.664, 0.314], [0.0, 0.0, 0.314], [-1.538, 2.664, 0.314], [-3.077, 5.329, 0.314], [-4.615, -2.664, 2.206], [-6.153, 0.0, 2.206], [-3.077, 0.0, 2.206], [-4.615, 2.664, 2.206], [0.0, 0.0, 2.206], [-1.538, 2.664, 2.206], [-3.077, 5.329, 2.206], [-1.538, 0.888, 2.831], [-3.077, 3.553, 2.831], [-6.153, -1.776, 2.831], [-1.538, 6.217, 2.831], [-3.077, -1.776, 2.831], [-4.615, 0.888, 2.831], [-6.153, 3.553, 2.831], [-1.54, 0.885, 4.726], [-3.074, 3.553, 4.726], [-6.156, -1.776, 4.73], [-1.539, 6.217, 4.729], [-3.076, -1.775, 4.73], [-4.617, 0.891, 4.726], [-6.154, 3.55, 4.73], [-6.156, -3.556, 5.342], [-1.54, 4.445, 5.354], [-4.618, -0.885, 5.342], [-6.157, 1.772, 5.353], [-1.534, -0.89, 5.353], [-3.076, 1.776, 5.336], [-4.611, 4.44, 5.342], [-4.612, 4.439, 7.232], [-6.156, -3.556, 7.233], [-4.616, -0.885, 7.233], [-6.161, 1.763, 7.259], [-1.525, -0.89, 7.259], [-1.545, 4.453, 7.26], [-3.076, 1.776, 7.241], [-1.523, 2.68, 7.838], [-3.071, -0.022, 7.837], [-4.636, 2.668, 7.837], [-4.616, -2.665, 7.845], [-6.15, -0.018, 7.909], [-7.679, 2.675, 7.906], [-3.095, 5.334, 7.907], [-4.617, -2.667, 9.688], [-1.552, 2.692, 9.766], [-3.048, -0.004, 9.764], [-4.634, 2.637, 9.762], [-7.646, 2.695, 9.817], [-3.131, 5.353, 9.821], [-6.149, -0.059, 9.824], [-3.078, 1.775, 9.975], [-6.136, -3.455, 10.463], [-4.716, 4.403, 10.461], [-4.535, -0.96, 10.461], [-1.618, 4.463, 10.468], [-6.133, 1.699, 10.471], [-1.481, -0.83, 10.468], [-6.12, -0.618, 12.777], [-7.172, 3.001, 12.785], [-3.637, 5.613, 12.769], [-4.622, -2.675, 14.656], [-2.277, 3.833, 14.754], [-1.693, 0.023, 14.77], [-5.308, 1.426, 14.8], [-1.569, 6.212, 16.561], [-4.599, 3.659, 16.736], [-0.716, 2.201, 16.733], [-3.9, -0.479, 16.747], [-6.897, 3.068, 18.635], [-3.8, 5.841, 18.66], [-6.22, -0.853, 18.637], [-3.084, 1.793, 18.565], [-2.386, 3.953, 20.56], [-5.295, 1.303, 20.558], [-1.548, 0.124, 20.556], [-4.617, -2.631, 20.57]]}}], "notes_on_the_results": {"notes": ["the search could add or remove atoms at the chemical potentials given, as if from a reservoir, and the interface energy includes what that gained; had the two crystals been their only source, with pure elements left over, the same cells would give 1.70 J/m², or less if those elements reacted in turn"]}, "run_times": ["structure search with the learned potential PET-MAD, 2 runs (152 to 195 atoms): 761 to 895 s each on 16 vCPUs (AMD EPYC).", "r²SCAN relaxation in our DFT code, 2 runs (152 to 195 atoms): 98 to 250 s each on 16 vCPUs (AMD EPYC).", "r²SCAN single point in our DFT code (195 atoms): 1,524 s on 16 vCPUs (Intel Xeon).", "r²SCAN single point in our DFT code (152 atoms): 242 s on 16 vCPUs (Intel Xeon)."]}